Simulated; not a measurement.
{"formula": "Ca6GaN5", "space_group": "P6_3/mcm", "property": "surface energy and band edges", "of": {"face": "(1 0 -1 2)", "termination": "Ca, with N at 0.16 Å, Ca at 0.33 Å and CaN at 0.71 Å beneath it as cut"}, "method": {"name": "r²SCAN on a slab, with HSE06 for the band edges that are marked so", "program": "dft", "known_error": "In our tests on ten faces, ionisation energies were on average 0.4 eV off in HSE06 and 0.8 in r²SCAN, and up to 1.1 and 1.7 too low (MgO), and seven faces' affinities 0.3 and 0.4 eV off on average, and up to 0.9 and 1.2; the surface energy is untested."}, "notes": ["The cut breaks 15.6 Ca–N (2.41 to 2.77 Å) bonds per nm², for the two new faces together.", "The slab is bare and stoichiometric. A learned potential (PET-OMat) chose its cut and starting positions, from which r²SCAN relaxed it, with its middle held. A reconstruction may have been missed."], "structure": {"cell": {"a": 6.287, "c": 12.131}, "sites": [["Ca", "12k", 0.4099, 0, 0.1228], ["Ga", "2a", 0, 0, 0.25], ["N", "4d", "1/3", "2/3", 0], ["N", "6g", 0.7036, 0, 0.25]], "relaxed_in": "r²SCAN", "starting_structure": "a calculated one from the Materials Project", "slab": {"atoms": 120, "thickness_A": 20.3, "surface_cell": {"a": 6.29, "b": 16.3, "gamma": 90.0}}}, "values": {"surface_energy_J_per_m2": 0.83, "ionisation_energy_eV": 2.9, "electron_affinity_eV": 1.83, "ionisation_energy_hse06_eV": 3.24, "electron_affinity_hse06_eV": 1.61, "gap_at_face_eV": 1.07, "tensile_surface_stress_averaged_over_directions_N_per_m": 0.3, "outer_atoms_move_out_from_slab_middle_A": {"Ca": -0.07}}, "ground_state": {"method": "r²SCAN", "program": "dft", "energy_above_hull_meV_per_atom": 0, "magnetic_order": "none"}, "notes_on_the_results": {"notes": ["The remaining notes are on the crystal's structure and ground state.", "At its size, the gap in r²SCAN is typically 20 to 40% too narrow, by our tests, and can be under half the real one."]}, "run_times": {"this_property": ["The learned potential PET-OMat, first guess at the structure, which DFT may not use (24 atoms): 8 s on 4 vCPUs (Intel Xeon).", "The learned potential PET-OMat, screening and relaxations of candidate slabs, 4 runs: from 74 s (at most 128 atoms, 1 face) to 9.7 min (at most 128 atoms, 12 faces) on 16 vCPUs (AMD EPYC), summing to 17 min.", "r²SCAN relaxation in a fixed cell, 8 runs (cell with vacuum): from 34 s (72 atoms, 3 k-points, 6 steps) to 4.5 min (96 atoms, 24 k-points, 5 steps) on 16 vCPUs (AMD EPYC), summing to 16 min.", "r²SCAN single point, 17 runs: from 21 s (72 atoms, 2 k-points, cell with vacuum) to 14 min (120 atoms, 36 k-points, cell with vacuum) on 16 vCPUs (AMD EPYC), summing to 62 min.", "r²SCAN single point, 3 runs: from 33 s (24 atoms, 40 k-points) to 46 s (48 atoms, 16 k-points) on 4 vCPUs (AMD EPYC), summing to 2.0 min.", "r²SCAN single point with band energies, 3 runs (cell with vacuum): from 3.5 min (120 atoms, 8 k-points, bands at 14 k-points) to 8.9 min (96 atoms, 45 k-points, bands at 14 k-points) on 16 vCPUs (AMD EPYC), summing to 19 min.", "r²SCAN single point with band energies, 2 runs (24 atoms, bands at 1 k-point): 16 s (32 k-points) and 20 s (75 k-points) on 4 vCPUs (AMD EPYC).", "HSE06 single point with band energies (24 atoms, 75 k-points, bands at 1 k-point): 64 s on 16 vCPUs (AMD EPYC).", "HSE06 single point, 2 runs (cell with vacuum): 48 min (48 atoms, 8 k-points) and 59 min (72 atoms, 2 k-points) on 16 vCPUs (AMD EPYC).", "HSE06 single point (72 atoms, 8 k-points, cell with vacuum): 2.2 h on 32 vCPUs (AMD EPYC).", "Together these used 129 vCPU-hours.", "These runs were for 5 cuts of its faces together."]}}